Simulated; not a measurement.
{"formula": "TiPtGe", "space_group": "F-43m", "property": "point defect", "of": {"defect": "Ge vacancy"}, "method": {"name": "HSE06 supercell at one k-point, with the atoms held where r²SCAN left them after a search in PBEsol, and corrected for its size", "program": "VASP 6.6.1, with our DFT code for the band gap and the permittivities, and pydefect 0.10.1 for the correction", "known_error": "This sort of defect wasn't checked systematically, but donors' levels deeper than 0.1 eV were 0.3 eV from measured ones on average, and anion vacancies' 0.5 eV."}, "notes": ["This method has missed carriers that trap themselves on low-spin Co in its oxides, so it may miss one on Pt here, and a level near a band edge may in truth be deeper.", "Each charge's spin was chosen in PBEsol, at a k-point that splits degenerate levels, so a higher one may be the true one.", "The remaining notes are on the crystal's structure and ground state.", "In an intermetallic compound, boride, carbide or silicide of a transition metal, the gap in r²SCAN can be too wide as well as too narrow.", "With spin–orbit coupling a gap in r²SCAN is usually too narrow, so it needn't be nearer the real one than the gap without."], "caution": "Some of these results are doubtful; see the notes after them.", "structure": {"cell": {"a": 5.948}, "sites": [["Ti", "4a", 0, 0, 0], ["Pt", "4c", 0.25, 0.25, 0.25], ["Ge", "4b", 0.5, 0.5, 0.5]], "relaxed_in": "r²SCAN", "starting_structure": "a calculated one from the Materials Project"}, "values": {"host_band_gap_eV": 1.63, "stable_charges": null, "transition_levels": [{"charges": "+2/+1", "above_valence_band_eV": 0.45, "below_conduction_band_eV": 1.18}, {"charges": "+1/-1", "above_valence_band_eV": null, "below_conduction_band_eV": null}, {"charges": "-1/-2", "above_valence_band_eV": 1.07, "below_conduction_band_eV": 0.56}, {"charges": "-2/-3", "above_valence_band_eV": 1.09, "below_conduction_band_eV": 0.53}, {"charges": "-3/-4", "above_valence_band_eV": 1.21, "below_conduction_band_eV": 0.42}]}, "ground_state": {"method": "r²SCAN", "program": "our DFT code", "energy_above_hull_meV_per_atom": 0, "magnetic_order": "none"}, "notes_on_the_results": {"notes": ["Charges from +2 to −4 were calculated, in a supercell of 48 atoms whose images lie 10.3 Å apart. There, at one mean-value k-point, away from Γ, VASP relaxed 17 defect structures with PBEsol, and then, with r²SCAN, the best at each charge that the defect held. A relaxation stops, often at its first step in the second functional, once it is predicted to gain under 4 meV more in the first or 8 meV in the second, and that gain is counted. One that runs out of steps may have up to 50 meV left. The size correction (after Kumagai and Oba) uses a static permittivity of 22.", "VASP then ran HSE06 on seven of the defect's structures and on the perfect cell, with the atoms held. Those are the states that were stable in r²SCAN or might become so, and the hybrid hasn't tested any other charge. The valence-band top is the perfect cell's highest level, moved by r²SCAN's step from its k-point to the true top, and the gap of 1.6 eV is HSE06's by our DFT code. These values leave out spin–orbit coupling, which narrows the ground state's gap by 0.13 eV.", "At a charge of 0 it was run only without spin, between two states that have spin. So a lower state there may have been missed, and the level that skips it isn't settled.", "As the Fermi level rises through the gap, the defect's charge seems to go from +2 to +1, then −1, then −2, then −3, then −4. (+2/+1) lies 0.45 eV above the valence-band top and 1.18 eV below the conduction-band bottom. (+1/−1) isn't settled, and came out 0.57 eV above the valence-band top and 1.05 eV below the conduction-band bottom. It takes more than one electron at once, but there the charge 0 lies 0.09 eV higher, so near that a negative U isn't shown. (−1/−2) lies 1.07 eV above the valence-band top and 0.56 eV below the conduction-band bottom. (−2/−3) lies 1.09 eV above the valence-band top and 0.53 eV below the conduction-band bottom. (−3/−4) lies 1.21 eV above the valence-band top and 0.42 eV below the conduction-band bottom.", "Counting from the valence-band top, the study from r²SCAN's energies, in the same gap, has (+2/+1) at 0.37 eV; (+1/0) at 0.55 eV; (0/−1) at 0.60 eV; (−1/−2) at 0.93 eV; (−2/−3) at 1.06 eV; (−3/−4) at 1.17 eV. Not all of that study's levels are settled.", "At a charge of −1, with three unpaired electrons and 79% of the atoms' spin on six Ti, its 4 nearest Pt (at first 2.58 Å away) move by under 0.05 Å on average, and its 6 nearest Ti (at first 2.97 Å away) move by under 0.05 Å on average. At a charge of +1, with one unpaired electron and 81% of the atoms' spin on six Ti, its 4 nearest Pt (at first 2.58 Å away) move by under 0.05 Å on average, and its 6 nearest Ti (at first 2.97 Å away) move about 0.05 Å outwards. At a charge of −2, with two unpaired electrons and 78% of the atoms' spin on six Ti, its 4 nearest Pt (at first 2.58 Å away) move about 0.05 Å outwards, and its 6 nearest Ti (at first 2.97 Å away) move about 0.05 Å inwards. At a charge of +2, its 4 nearest Pt (at first 2.58 Å away) move about 0.05 Å inwards, and its 6 nearest Ti (at first 2.97 Å away) move about 0.05 Å outwards. At a charge of −3, with one unpaired electron and 58% of the atoms' spin on four Ti, its 4 nearest Pt (at first 2.58 Å away) move about 0.05 Å outwards, and its 6 nearest Ti (at first 2.97 Å away) move about 0.1 Å inwards.", "The charges −2 and −3 are stable by 0.06 eV at most, which is within this method's error, so they may not all be stable."]}, "run_times": {"this_property": ["Our DFT code, r²SCAN single point (3 atoms, 6×6×6 k-mesh): 4 s on 4 vCPUs (AMD EPYC).", "Our DFT code, HSE06 single point with band energies (3 atoms, 7×7×7 k-mesh, bands at 3 k-points): 24 s on 16 vCPUs (AMD EPYC).", "Our DFT code, r²SCAN single point with band energies (3 atoms, 7×7×7 k-mesh, bands at 4 k-points): 6 s on 4 vCPUs (AMD EPYC).", "Our DFT code, r²SCAN DFPT Γ-point phonons, permittivity and Born charges with their ground state (3 atoms, 7×7×7 k-mesh, further k-points of its own for the field's response): 13 s on 4 vCPUs (AMD EPYC).", "pydefect, finite-size charge corrections, 26 runs: 2 to 4 s each on 4 vCPUs, summing to 63 s.", "Its runs, timed or not, include those on the perfect crystal, and the semilocal search for the defect's structures."]}}